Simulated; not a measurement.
{"series": "RuI2*, on the clean faces of conductors", "what_changes": "the face", "about": "These values are gathered from the members' own records, and the series may have further members that aren't given here. A pair of members is compared in the methods that have both. The methods disagree on it if two put it in opposite orders, each by more than any stated margin, and it's otherwise too close to tell if one is within that margin. Signs are counted likewise. A percentage is null where the mean size is within the margin. Agreement between methods doesn't show that they're right.", "quantities": [{"quantity": "the energy of Ru(solid) + 2 HI(g) → RuI2* + H2(g), in eV", "methods_and_checks": ["Plane-wave PAW DFT. rev-vdW-DF2 made the structures and vibrations, from starts that learned potentials proposed, and r²SCAN+rVV10, optB88-vdW and RPBE are single points on those structures. optB88-vdW is close kin to rev-vdW-DF2, so their agreement shows little, and RPBE has no dispersion, so it binds large fragments too weakly. A star marks what is adsorbed. Each fragment is alone in its cell on a clean face, where a film that grows is crowded and rough. Energies are electronic, with no zero-point energy unless they say so. Against 9 binding energies of H, O and small molecules on Ru, Rh and Ir, derived from measurements, the mean absolute error was 0.33 eV (29% of the mean size) in rev-vdW-DF2, 0.49 (43%) in r²SCAN+rVV10, 0.33 (29%) in optB88-vdW and 0.29 (25%) in RPBE. In rev-vdW-DF2, all of them were too strong. RPBE's error is mostly that of NH₃ and two alkanes, which it binds too weakly or not at all. In rev-vdW-DF2, 7 differences between them of over 0.2 eV (0.61 on average) were 25% off, and 100% had the right sign. So rev-vdW-DF2 missed our pass mark (0.2 eV and 25%, with differences under 50% off and 85% right in sign). Trends between faces are barely tested. No measured case had a halogen, a precursor or a large ligand, or was on Mo or a compound. In all 26 whole reactions that were checked against tabulated enthalpies (of metal halides, carbonyls and RuO₄), all four methods put the way from the gaseous precursor to the film too far uphill, by a mean 1.6 to 1.9 eV a molecule (47% to 57% of the mean size). Their spread doesn't show this error, and how it's shared among the steps is unknown."], "members": [{"member": "CsCl-type RuSi(110)", "rev-vdW-DF2": -2.19, "r²SCAN+rVV10": -2.5, "optB88-vdW": -2.28, "RPBE": -1.34}, {"member": "Ru(0001)", "rev-vdW-DF2": -3.23, "r²SCAN+rVV10": -3.63, "optB88-vdW": -3.25, "RPBE": -2.1}, {"member": "RuAl(100)", "rev-vdW-DF2": -2.5, "r²SCAN+rVV10": -2.55, "optB88-vdW": -2.74, "RPBE": -2.18}], "agreement": {"margin": 0.05, "all methods but RPBE": {"on_each_member's_sign": {"agree": 3, "disagree": 0}, "on_each_pair's_order": {"agree": 2, "disagree": 0, "too_close_to_tell": 1}}, "all methods": {"on_each_member's_sign": {"agree": 3, "disagree": 0}, "on_each_pair's_order": {"agree": 1, "disagree": 1, "too_close_to_tell": 1}}, "r²SCAN+rVV10 against rev-vdW-DF2": {"on_each_member's_sign": {"agree": 3, "disagree": 0}, "on_each_pair's_order": {"agree": 2, "disagree": 0, "too_close_to_tell": 1}, "mean_difference": -0.253, "mean_absolute_difference_as_percent_of_the_mean_size": 9.6, "mean_absolute_difference_in_changes_between_members_as_percent_of_their_mean_size": 33.7}, "optB88-vdW against rev-vdW-DF2": {"on_each_member's_sign": {"agree": 3, "disagree": 0}, "on_each_pair's_order": {"agree": 3, "disagree": 0}, "mean_difference": -0.117, "mean_absolute_difference_as_percent_of_the_mean_size": 4.4, "mean_absolute_difference_in_changes_between_members_as_percent_of_their_mean_size": 21.2}, "RPBE against rev-vdW-DF2": {"on_each_member's_sign": {"agree": 3, "disagree": 0}, "on_each_pair's_order": {"agree": 2, "disagree": 1}, "mean_difference": 0.767, "mean_absolute_difference_as_percent_of_the_mean_size": 29.0, "mean_absolute_difference_in_changes_between_members_as_percent_of_their_mean_size": 77.9}}}]}